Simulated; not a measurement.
{"formula": "SrCdTc2O8", "space_group": "I-4", "property": "electric field gradients and quadrupole couplings", "method": {"name": "r²SCAN", "program": "dft", "known_error": "In our tests on 74 crystals, none a known magnet or with a U, 83 quadrupole couplings lay typically 10% from the measured ones, but small ones can be far off, and in four salts with nearly degenerate d orbitals Fe's Mössbauer splittings were mostly 1.6 to 3 times too large."}, "notes": ["The gradients are for atoms at rest. Vzz is the tensor's principal value of largest size. A coupling is the size of eQVzz/h, for the isotope's tabulated quadrupole moment Q (Stone, IAEA, INDC(NDS)-0833, 2021). A site's number counts its element's sites in the structure's order.", "The gradients are those of the magnetic state, whose order, uneven filling of the orbitals or slight distortion can give a site a gradient or an asymmetry that the structure's symmetry forbids. Where it makes a site's atoms differ, the largest is given. An NQR line leaves out the hyperfine field of that order, which would split it.", "The remaining notes are on the crystal's structure and ground state.", "r²SCAN can choose the wrong magnetic order, or give one to a crystal that really has none."], "caution": "Some of these results are doubtful; see the notes after them.", "structure": {"cell": {"a": 5.274, "c": 11.66}, "sites": [["Sr", "2a", 0, 0, 0], ["Cd", "2c", 0, 0.5, 0.25], ["Tc", "2b", 0, 0, 0.5], ["Tc", "2d", 0, 0.5, 0.75], ["O", "8g", 0.1385, 0.25, 0.4202], ["O", "8g", 0.1609, 0.7403, 0.8269]], "relaxed_in": "r²SCAN", "starting_structure": "a calculated one from the Alexandria database"}, "values": {"sites": {"Sr": {"Vzz_1e21_V_per_m2": 0.119, "asymmetry": 0.0, "isotope": "87Sr", "quadrupole_coupling_size_MHz": 0.874, "highest_NQR_line_MHz": 0.146}, "Cd": {"Vzz_1e21_V_per_m2": 0.37, "asymmetry": 0.0}, "Tc1": {"Vzz_1e21_V_per_m2": -9.28, "asymmetry": 0.0, "isotope": "99Tc", "quadrupole_coupling_size_MHz": 28.9, "highest_NQR_line_MHz": 4.82}, "Tc2": {"Vzz_1e21_V_per_m2": -3.66, "asymmetry": 0.0, "isotope": "99Tc", "quadrupole_coupling_size_MHz": 11.4, "highest_NQR_line_MHz": 1.9}, "O1": {"Vzz_1e21_V_per_m2": 6.09, "asymmetry": 0.87, "Vzz_axis": "towards a neighbouring Tc", "isotope": "17O", "quadrupole_coupling_size_MHz": 3.77, "highest_NQR_line_MHz": 1.02}, "O2": {"Vzz_1e21_V_per_m2": 5.91, "asymmetry": 0.49, "Vzz_axis": "at 13° to its shortest bond (to Tc)", "isotope": "17O", "quadrupole_coupling_size_MHz": 3.66, "highest_NQR_line_MHz": 1.05}}}, "ground_state": {"method": "r²SCAN", "program": "dft", "energy_above_hull_meV_per_atom": 39, "magnetic_order": "ferrimagnetic"}, "notes_on_the_results": {"notes": ["By Löwdin's projections, O1's p orbital along the axis of Vzz holds 1.49 electrons, and the two across it 1.68 each on average; O2's p orbital along the axis of Vzz holds 1.49 electrons, and the two across it 1.68 each on average. These counts move charge from anions to cations, so they compare only between sites with like neighbours, and to about 0.03 electron. In our tests an imbalance of under 0.2 electron followed the gradient poorly.", "Where the asymmetry is near 1, Vzz's sign and axis say little.", "The remaining notes are on the crystal's structure and ground state.", "Its opposed Tc moments are equal, as in an antiferromagnet, and it counts as ferrimagnetic only because no symmetry relates their sites.", "Without a U, the gap in r²SCAN of a compound with moments on an open d shell can be several times too narrow."]}, "run_times": {"this_property": ["r²SCAN single point with electric field gradients (12 atoms, 256 k-points, spin-polarised): 74 s on 4 vCPUs (Intel Xeon).", "r²SCAN single point (12 atoms, 256 k-points, spin-polarised): 2.0 min on 4 vCPUs (Intel Xeon).", "Together these used 13 vCPU-minutes."]}}